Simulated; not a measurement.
{"formula": "V4Ru5Zn", "space_group": "P4/mmm", "property": "plasma frequency and Fermi velocity", "method": {"name": "r²SCAN", "program": "The DFT code and BoltzTraP2 26.3.1", "known_error": "In our tests on 28 metals, its plasma frequencies missed the measured ones by 13% in the median and were mostly too high, most of all in the magnets Fe and FeSn, at 1.7 and 2.6 times the measured."}, "notes": ["BoltzTraP2 interpolated the bands from 952 irreducible k-points. The sums over the Fermi surface are at 300 K, without spin–orbit coupling. The plasma frequency is Drude's, unscreened. All electrons are taken to have one mean free path λ, which isn't calculated. Correlations that make electrons heavier are left out.", "These are the figures of the magnetic order that is given, and can change much with that order."], "caution": "The crystal's structure or ground state is in some doubt; see the notes after the results.", "structure": {"cell": {"a": 2.99, "c": 14.962}, "sites": [["V", "2g", 0, 0, 0.1009], ["V", "2g", 0, 0, 0.3059], ["Ru", "1c", 0.5, 0.5, 0], ["Ru", "2h", 0.5, 0.5, 0.1977], ["Ru", "2h", 0.5, 0.5, 0.3935], ["Zn", "1b", 0, 0, 0.5]], "relaxed_in": "r²SCAN", "starting_structure": "a calculated one from the Open Quantum Materials Database"}, "values": {"plasma_frequency_eV": 3.76, "rms_fermi_velocity_1e5_m_per_s": 3.15, "resistivity_times_mean_free_path_1e-16_ohm_m2": 12.7, "lowest_plasma_frequency_eV": 1.72, "highest_plasma_frequency_eV": 4.44, "resistivity_times_mean_free_path_along_best_axis_1e-16_ohm_m2": 9.07, "resistivity_times_mean_free_path_along_worst_axis_1e-16_ohm_m2": 65.2, "spin_polarisation_of_current_percent": 14}, "ground_state": {"method": "r²SCAN", "program": "dft", "energy_above_hull_meV_per_atom": 19, "magnetic_order": "ferromagnetic", "kind_of_order_is_decided_in_this_method": false}, "notes_on_the_results": {"notes": ["The plasma frequency is 4.44 eV in the ab plane and 1.72 along c, with a root mean square of 3.76.", "The resistivity times λ is 9.07 × 10⁻¹⁶ Ω m² in the ab plane and 65.2 along c, with a harmonic mean of 12.7.", "The mean plasma frequency is 2.84 eV for the majority spin and 2.46 eV for the minority spin, which add in squares. In these sums the two spins have 0.58 and 0.15 states per eV and atom, with root-mean-square velocities of 2.67 and 4.59 × 10⁵ m/s. With one relaxation time, the current's spin polarisation is 14%, in favour of the majority spin.", "The remaining notes are on the crystal's structure and ground state.", "The magnetic order is undecided, since the lowest states are too close to rank with confidence. DFT often gives a metal weak moments that the real one lacks, so this one's may not be real."]}, "run_times": {"this_property": ["r²SCAN single point with band energies, 8 runs (10 atoms, 676 k-points, spin-polarised): from 16 s (bands at 70 k-points) to 31 s (bands at 320 k-points) on 16 vCPUs (AMD EPYC), summing to 3.2 min.", "BoltzTraP2, band interpolation and Boltzmann transport, 4 runs (10 atoms): from 9 s (25 bands, 70 irreducible k-points) to 19 s (25 bands, 952 irreducible k-points) on 4 vCPUs (Intel Xeon), summing to 50 s.", "Together these used 55 vCPU-minutes."]}}